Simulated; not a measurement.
{"formula": "Pd12In3Sb", "space_group": "P4/mmm", "property": "optical response and colour of a metal", "method": {"name": "r²SCAN", "program": "dft", "known_error": "In our tests on 21 metals, its reflectance near 633 nm missed the measured one by 4 percentage points in the median, but by 19 to 28 in copper, TiN and AuAl₂, and in an earlier test by 38 in VN."}, "notes": ["The spectrum is that of independent particles, without local fields or spin–orbit coupling. The free electrons' damping isn't calculated, but taken as 0.1 eV. The transitions between bands are smeared by 0.1 eV, and their lifetimes, which would smooth peaks and dips, are left out.", "A reflectance is a flat surface's at normal incidence, and the colour is that of its mirror reflection in daylight. They and ε are means over polarisations. The film is free-standing and has that mean ε, and the sunlight is AM1.5G. The sphere is far smaller than the wavelength, and a value for a range is a mean over photon energy.", "The lowest plasmon is taken as the first energy at which ε₁ rises through zero with an ε₂ under 2, or under 5 if that zero is sharp."], "values": {"unscreened_plasma_energy_of_free_electrons_eV": 3.65, "least_unscreened_plasma_energy_over_polarisations_eV": 3.1, "polarisation_of_plasmon_and_onset": "across c", "lowest_plasmon_eV": null, "interband_onset_eV": null, "reflectance_percent": {"450 nm": 63, "550 nm": 64, "633 nm": 64, "650 nm": 64}, "permittivity_at_633_nm": {"ε1": -7.3, "ε2": 26}, "interband_ε2": {"0.5 eV": 49, "0.75 eV": 38, "1 eV": 33, "1.25 eV": 40, "1.5 eV": 44, "2 eV": 26, "3 eV": 11, "5 eV": 5.4}, "plasmonic_quality_−ε1/ε2_at_633_nm": 0.28, "colour_CIELAB": {"L*": 84, "a*": -2, "b*": 1, "C*": 2}, "sunlight_absorbed_by_an_opaque_piece_percent": 36, "daylight_through_a_10_nm_film_percent": 17, "width_of_hyperbolic_range_eV": 0.0, "absorption_of_a_small_sphere_in_water_um2_per_um3": {"400 to 700 nm": 15, "700 to 1350 nm": 3.5}, "mean_interband_ε2_from_800_to_2500_nm": 39}, "structure": {"cell": {"a": 3.992, "c": 16.099}, "sites": [["Pd", "1a", 0, 0, 0], ["Pd", "1b", 0, 0, 0.5], ["Pd", "2g", 0, 0, 0.2516], ["Pd", "4i", 0, 0.5, 0.1249], ["Pd", "4i", 0, 0.5, 0.3759], ["In", "1c", 0.5, 0.5, 0], ["In", "2h", 0.5, 0.5, 0.248], ["Sb", "1d", 0.5, 0.5, 0.5]], "relaxed_in": "r²SCAN", "starting_structure": "a calculated one from the Alexandria database"}, "ground_state": {"method": "r²SCAN", "program": "dft", "energy_above_hull_meV_per_atom": 21, "magnetic_order": "none"}, "notes_on_the_results": {"notes": ["The free electrons' plasma energy is 3.65 eV (3.9 across c and 3.1 along c). The plasmon is given for light polarised across c, where the crystal conducts best. That polarisation's ε₁ first rises through zero at 0.85 eV, but with an ε₂ of 39 that is too damped to count as a plasmon. That polarisation has no plasmon up to 24 eV.", "Up to 8 eV, the mean ε₂ of the transitions between bands has a local peak of 44 at 1.4 eV. For light polarised across c, the ε₂ of the transitions between bands is already over 1 at 0.3 eV, the lowest energy that is looked at, so no onset is given.", "The absorption of a small sphere of it in water has no strong, clear peak between 0.5 and 5 eV, but rises to 88 μm² per μm³ by 5 eV. The sphere's plasmon needs ε₁ near −3.5 and a small ε₂.", "From 6.95 eV to 7.12 eV, ε₁ is negative for one polarisation and positive for another, and that is the widest of several such stretches. But to count as hyperbolic it has to be larger in size than ε₂ in both, and no such range is 0.05 eV wide. Within that stretch it comes nearest at 7.04 eV, where ε is −0.05 + 3.8i across c and 0.17 + 3.7i along c."]}, "run_times": {"this_property": ["r²SCAN single point with independent-particle optics (16 atoms, 256 k-points, 128-point k-mesh for the optics, 274 bands, k·p interpolation between the k-points): 2.6 min on 4 vCPUs (AMD EPYC)."]}}